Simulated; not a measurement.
{"formula": "La2YGe2", "space_group": "P4/mbm", "property": "a calculation that gave no result", "of": {"calculation": "magnetocrystalline anisotropy", "settings": {"functional": "r2SCAN", "self-consistent": false}}, "method": {"name": "magnetocrystalline anisotropy, for the crystal as relaxed in r²SCAN", "program": "dft"}, "notes": ["The remaining notes are on the crystal's structure and ground state.", "r²SCAN can give a metal moments that are too large, or that the real one lacks, and can choose the wrong order."], "caution": "The crystal's structure or ground state is in some doubt; see the notes after the results.", "structure": {"cell": {"a": 8.15, "c": 4.227}, "sites": [["La", "4g", 0.1386, 0.6386, 0], ["Y", "2b", 0, 0, 0.5], ["Ge", "4h", 0.3327, 0.8327, 0.5]], "relaxed_in": "r²SCAN", "starting_structure": "a calculated one from the Alexandria database"}, "ground_state": {"method": "r²SCAN", "program": "dft", "energy_above_hull_meV_per_atom": 39, "magnetic_order": "ferromagnetic", "kind_of_order_is_decided_in_this_method": false}, "notes_on_the_results": {"notes": ["The anisotropy is not settled, since the spins' response to spin–orbit coupling could not be solved.", "The remaining notes are on the crystal's structure and ground state.", "The magnetic order is undecided, since the lowest states are too close to rank with confidence."]}, "run_times": {"this_calculation": ["r²SCAN single point with force-theorem magnetic anisotropy, stopped by an error (10 atoms, 225 k-points, spin-polarised): 40 s on 16 vCPUs (AMD EPYC)."]}}